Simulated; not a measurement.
{"formula": "SrAlTaO5", "space_group": "C2/c", "property": "effective masses", "method": {"name": "r²SCAN without spin–orbit coupling or phonons, as the bare bands' conductivity masses, averaged over each edge's carriers at 300 K", "program": "The DFT code and BoltzTraP2 26.3.1", "known_error": "In our tests against HSE06 with spin–orbit coupling, r²SCAN's mean masses were 8% off for the electrons of 12 semiconductors and 13% off for the holes of nine, which were mostly too light."}, "notes": ["A carrier's mass is the harmonic mean over directions.", "The distance to the next band is the least at one k-point, among the states within 0.1 eV of the edge.", "Spin–orbit coupling on its heavy atoms can change the masses markedly.", "Coordinates of k are in the reciprocal axes of the conventional cell.", "The remaining notes are on the crystal's structure and ground state.", "In a wide-gap oxide of Ti, V, Nb, Ta, Mo or W, the gap in r²SCAN is typically 0 to 15% below the measured edge of absorption, by our tests."], "structure": {"cell": {"a": 6.876, "b": 9.124, "c": 7.438, "beta": 114.41}, "sites": [["Sr", "4e", 0, 0.3315, 0.25], ["Al", "4e", 0, 0.6861, 0.25], ["Ta", "4a", 0, 0, 0], ["O", "4e", 0, 0.0642, 0.25], ["O", "8f", 0.0937, 0.2027, 0.6068], ["O", "8f", 0.1979, 0.4357, 0.9059]], "relaxed_in": "r²SCAN", "starting_structure": "a calculated one from the Alexandria database"}, "values": {"electron_mass_mₑ": 1.4, "electron_masses_by_direction_mₑ": {"at 6° from c": 0.57, "at 6° from the normal to the bc plane": 5.9, "along b": 6.0}, "electron_density_of_states_mass_mₑ": 2.7, "effective_density_of_conduction_states_at_300_K_per_cm3": 1.1e+20, "conduction_bottom_at": "Γ", "distance_to_the_next_conduction_band_eV": 0.02, "hole_mass_mₑ": 2.8, "hole_masses_by_direction_mₑ": {"at 10° from a": 1.8, "at 10° from the normal to the ab plane": 2.7, "along b": 7.6}, "hole_density_of_states_mass_mₑ": 4.6, "effective_density_of_valence_states_at_300_K_per_cm3": 2.5e+20, "valence_top_at": "near k = (0.4, 0, −0.15)", "distance_to_the_next_valence_band_eV": 0.09}, "ground_state": {"method": "r²SCAN", "program": "dft", "energy_above_hull_meV_per_atom": 9, "magnetic_order": "none"}, "run_times": {"this_property": ["r²SCAN single point with band energies, 5 runs (16 atoms, 45 k-points): from 9 s (bands at 88 k-points) to 17 s (bands at 320 k-points) on 16 vCPUs (AMD EPYC), summing to 71 s.", "r²SCAN single point with band energies (16 atoms, 45 k-points, bands at 1 k-point): 7 s on 4 vCPUs (AMD EPYC).", "BoltzTraP2, band interpolation and Boltzmann transport (16 atoms, 6 bands, 608 irreducible k-points): 9 s on 4 vCPUs (AMD EPYC).", "Together these used 20 vCPU-minutes."]}}